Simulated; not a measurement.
{"material": "amorphous Pr₀.₆Al₀.₄O₁.₅ on GaN", "family": "amorphous insulators on GaN and silicon carbide", "design": {"channel": "GaN", "host": "Pr", "guest": "Al", "share": 0.4, "nitrogen": 0}, "what": "one cell of amorphous Pr₀.₆Al₀.₄O₁.₅", "formula": "Al16Pr24O60", "method": "Quenched from the melt with the learned potential PET-MAD, which also gave the vibrations, and relaxed with its cell in r²SCAN (our DFT code). The gap with vibrations is from one snapshot, so its difference from the gap at rest is noisy. A gap is at Γ. It passes over one filled level for every 20 anions, and up to as many empty ones that are spread over fewer than ten atoms. The optical permittivity is from r²SCAN in VASP.", "check_against_measurements": {"summary": "Barriers for holes were compared with 18 photoemission values from three groups, mostly of simple oxides on GaN. A change of insulator within one group's values was 0.63 eV off, against 1.03 eV for predicting no change, but among the metal oxides alone it was hardly better than predicting no change. Barriers for electrons failed the same check (1.6 eV off, no better than no change), and oxynitrides, the interface's own dipole and the other properties are unchecked.", "properties": {"barrier for holes": {"bar": "missed, with an error in a change of 0.63 eV, where 0.5 was allowed and predicting no change gives 1.03", "least_change_taken_as_resolved": "0.65 eV"}}, "failed": {"barrier for electrons": "an error in a change of 1.63 eV, against a bar of 0.50 and 1.60 for predicting no change"}}, "known_limit": "Against 12 measured cases on GaN and SiC, ten of this method's conduction edges were within about 0.8 eV, as often high as low. MgO's was about 3 eV too low, and that of an oxide of Al and Ti 1.5 eV too high. So a change in the barrier for electrons between insulators was no better than predicting none. Where our DFT code holds a lanthanide's 4f shell in the core, it uses pslibrary's PAW files with an added f projector. That projector was set by agreement with VASP, so a repeat in VASP isn't wholly independent.", "caveats": ["The learned potential treated Pr as La. DFT has Pr with its 4f shell in the core, so the edges leave out any 4f levels.", "By our own rule, a cell is partly crystallised if its cations' strongest Bragg peak is over half a perfect crystal's. Glassy ones have 0.15 to 0.4 of it, and some lie between.", "The hybrid's gaps of these glasses can miss those of real films by about 2 eV either way. Silica's is 9.9 eV against a measured 8.9 (Afanas'ev and Stesmans, 2000), and MgO's barriers on GaN are 2.3 eV for holes and 0.1 for electrons, against a measured 1.2 and 2.8 (Supardan and colleagues, 2019)."], "quench_ps": 13.8, "partly_crystallised": false, "density_g_cm3": 5.119, "optical_permittivity_zz": 3.487, "gap_ev": {"r2scan": 3.918, "hse06": 4.892, "dielectric_dependent_pbe0": 5.955, "dielectric_dependent_pbe0_with_vibrations": 5.714}, "cations": {"Al": {"anions_around": 4.125, "median_bond_angstrom": 1.771}, "Pr": {"anions_around": 6.667, "median_bond_angstrom": 2.465}}, "largest_force_left_ev_angstrom": 0.033, "structure_from_learned_potential": {"lattice_angstrom": [[11.655, 0.0, 0.0], [0.0, 11.655, 0.0], [0.0, 0.0, 11.655]], "sites_fractional": [["Pr", 0.0649, 0.2182, 0.1691], ["Pr", 0.4694, 0.4338, 0.8323], ["O", 0.0476, 0.8543, 0.8815], ["Al", 0.1006, 0.3191, 0.5943], ["Al", 0.9389, 0.5009, 0.4565], ["O", 0.6348, 0.5281, 0.2259], ["Pr", 0.6123, 0.7303, 0.8332], ["Al", 0.9329, 0.1625, 0.7019], ["O", 0.0014, 0.0749, 0.8024], ["O", 0.5716, 0.552, 0.9541], ["Pr", 0.5122, 0.6531, 0.1243], ["O", 0.9702, 0.1278, 0.558], ["Pr", 0.8217, 0.4495, 0.7328], ["Al", 0.6708, 0.0249, 0.7313], ["O", 0.3259, 0.0047, 0.8927], ["O", 0.2007, 0.4255, 0.6311], ["O", 0.7839, 0.1321, 0.6905], ["Pr", 0.3196, 0.4284, 0.4476], ["O", 0.926, 0.8515, 0.4339], ["O", 0.4107, 0.4629, 0.22], ["Al", 0.7381, 0.8593, 0.107], ["Pr", 0.3747, 0.0582, 0.7103], ["Pr", 0.2547, 0.7865, 0.9418], ["O", 0.8457, 0.3337, 0.1736], ["O", 0.5355, 0.4009, 0.4257], ["O", 0.2005, 0.9479, 0.685], ["O", 0.3191, 0.4306, 0.9595], ["O", 0.914, 0.1235, 0.0845], ["Pr", 0.3871, 0.2782, 0.1085], ["O", 0.6576, 0.7907, 0.2156], ["Pr", 0.3278, 0.7334, 0.6137], ["O", 0.9945, 0.5828, 0.7674], ["Al", 0.5753, 0.8751, 0.6023], ["O", 0.0643, 0.4162, 0.1456], ["Al", 0.6128, 0.8795, 0.3331], ["Pr", 0.6025, 0.5821, 0.5185], ["Pr", 0.7593, 0.1547, 0.2262], ["Pr", 0.1641, 0.4992, 0.8227], ["O", 0.996, 0.359, 0.4798], ["Al", 0.1311, 0.6667, 0.3964], ["O", 0.5326, 0.9479, 0.7684], ["O", 0.4654, 0.9117, 0.3234], ["Pr", 0.7002, 0.4137, 0.0568], ["Pr", 0.091, 0.9628, 0.4969], ["Al", 0.4124, 0.9979, 0.434], ["Pr", 0.6049, 0.2469, 0.5477], ["O", 0.7424, 0.3305, 0.8683], ["O", 0.6159, 0.45, 0.6652], ["O", 0.9947, 0.3028, 0.7067], ["O", 0.9819, 0.8961, 0.6505], ["O", 0.6082, 0.0379, 0.5835], ["O", 0.2103, 0.1888, 0.037], ["O", 0.5381, 0.2884, 0.9599], ["O", 0.7839, 0.6399, 0.7891], ["O", 0.4022, 0.076, 0.1022], ["O", 0.7249, 0.8838, 0.6828], ["O", 0.701, 0.9994, 0.3389], ["Pr", 0.7995, 0.9931, 0.5082], ["Al", 0.2714, 0.0545, 0.0254], ["O", 0.8193, 0.5373, 0.5426], ["O", 0.1995, 0.9365, 0.0841], ["Pr", 0.5295, 0.983, 0.9841], ["O", 0.9688, 0.1414, 0.3296], ["O", 0.5893, 0.2929, 0.2012], ["O", 0.8858, 0.834, 0.119], ["O", 0.532, 0.7325, 0.6498], ["Pr", 0.8913, 0.7304, 0.2853], ["Pr", 0.2159, 0.5385, 0.1475], ["O", 0.3198, 0.7114, 0.1341], ["O", 0.4051, 0.5852, 0.5186], ["O", 0.4738, 0.7929, 0.9773], ["O", 0.8638, 0.5557, 0.0792], ["O", 0.1287, 0.6302, 0.9818], ["O", 0.2099, 0.5483, 0.3537], ["O", 0.4218, 0.9164, 0.5608], ["O", 0.7005, 0.0036, 0.0994], ["O", 0.7293, 0.8233, 0.961], ["O", 0.6406, 0.8161, 0.4684], ["Al", 0.633, 0.2278, 0.8555], ["Pr", 0.9337, 0.69, 0.9494], ["O", 0.7767, 0.221, 0.4445], ["O", 0.9141, 0.526, 0.3126], ["O", 0.1933, 0.2146, 0.53], ["O", 0.6792, 0.0847, 0.8758], ["Al", 0.2759, 0.1719, 0.4119], ["O", 0.2631, 0.0209, 0.3889], ["Al", 0.9272, 0.2235, 0.446], ["Al", 0.9254, 0.46, 0.1792], ["Pr", 0.9021, 0.7195, 0.6368], ["Al", 0.0694, 0.9444, 0.7637], ["O", 0.2628, 0.2631, 0.2964], ["O", 0.2965, 0.6469, 0.7912], ["O", 0.5309, 0.2243, 0.7397], ["O", 0.0239, 0.6221, 0.4913], ["Al", 0.5476, 0.4171, 0.2764], ["O", 0.4205, 0.1484, 0.4673], ["O", 0.0901, 0.7228, 0.2609], ["Pr", 0.2572, 0.8569, 0.248], ["Pr", 0.8771, 0.005, 0.9552], ["O", 0.2033, 0.7861, 0.4549]]}, "structure_after_r2scan": {"lattice_angstrom": [[11.363, 0.242, -0.022], [0.242, 11.483, 0.008], [-0.022, 0.008, 11.871]], "sites_fractional": [["Pr", 0.0572, 0.2322, 0.1748], ["Pr", 0.4864, 0.4199, 0.8336], ["O", 0.0411, 0.8497, 0.876], ["Al", 0.0947, 0.321, 0.596], ["Al", 0.9342, 0.5156, 0.4564], ["O", 0.6348, 0.52, 0.229], ["Pr", 0.6012, 0.7302, 0.835], ["Al", 0.9241, 0.1642, 0.7014], ["O", 0.9909, 0.0733, 0.8023], ["O", 0.574, 0.5476, 0.956], ["Pr", 0.5169, 0.6496, 0.1214], ["O", 0.9654, 0.1317, 0.5603], ["Pr", 0.8201, 0.4501, 0.7321], ["Al", 0.671, 0.0173, 0.7262], ["O", 0.3201, 0.0145, 0.8926], ["O", 0.2003, 0.4202, 0.6357], ["O", 0.7707, 0.1414, 0.6832], ["Pr", 0.3152, 0.4244, 0.4603], ["O", 0.9516, 0.8768, 0.4228], ["O", 0.4091, 0.4645, 0.2016], ["Al", 0.7355, 0.856, 0.1004], ["Pr", 0.3743, 0.0579, 0.7115], ["Pr", 0.2514, 0.7882, 0.9505], ["O", 0.8469, 0.336, 0.1924], ["O", 0.5283, 0.3967, 0.4193], ["O", 0.2015, 0.9433, 0.6882], ["O", 0.324, 0.4112, 0.9426], ["O", 0.909, 0.1299, 0.0911], ["Pr", 0.3842, 0.2785, 0.0999], ["O", 0.6615, 0.7827, 0.2086], ["Pr", 0.3304, 0.7404, 0.6178], ["O", 0.9937, 0.5814, 0.7711], ["Al", 0.584, 0.865, 0.5911], ["O", 0.057, 0.4313, 0.1607], ["Al", 0.6208, 0.8698, 0.329], ["Pr", 0.6015, 0.5758, 0.5103], ["Pr", 0.7603, 0.1474, 0.2296], ["Pr", 0.1775, 0.5066, 0.8248], ["O", 0.9879, 0.3667, 0.4819], ["Al", 0.1343, 0.6765, 0.4022], ["O", 0.5354, 0.9453, 0.7716], ["O", 0.4716, 0.9136, 0.3256], ["Pr", 0.7013, 0.3997, 0.0586], ["Pr", 0.1039, 0.9736, 0.5019], ["Al", 0.4179, 0.9996, 0.4365], ["Pr", 0.603, 0.245, 0.55], ["O", 0.7372, 0.3313, 0.8649], ["O", 0.6178, 0.4337, 0.6538], ["O", 0.9866, 0.304, 0.7049], ["O", 0.9786, 0.8985, 0.6448], ["O", 0.6082, 0.0288, 0.5776], ["O", 0.2009, 0.1982, 0.0412], ["O", 0.547, 0.2644, 0.9624], ["O", 0.7786, 0.6363, 0.7975], ["O", 0.3952, 0.0709, 0.1037], ["O", 0.731, 0.8752, 0.6737], ["O", 0.726, 0.9753, 0.3326], ["Pr", 0.8081, 0.9959, 0.5096], ["Al", 0.2627, 0.0595, 0.0249], ["O", 0.8162, 0.5478, 0.5494], ["O", 0.1874, 0.943, 0.0816], ["Pr", 0.5289, 0.9908, 0.9783], ["O", 0.9853, 0.144, 0.3365], ["O", 0.5891, 0.2845, 0.1981], ["O", 0.8895, 0.8335, 0.1098], ["O", 0.5401, 0.7268, 0.6463], ["Pr", 0.8967, 0.7573, 0.2883], ["Pr", 0.2107, 0.5504, 0.1643], ["O", 0.3228, 0.7172, 0.1362], ["O", 0.3989, 0.5853, 0.5215], ["O", 0.4723, 0.7996, 0.9791], ["O", 0.8487, 0.5475, 0.0737], ["O", 0.1301, 0.6285, 0.9861], ["O", 0.2044, 0.5467, 0.3623], ["O", 0.4237, 0.9148, 0.5602], ["O", 0.6955, 0.0036, 0.0985], ["O", 0.7287, 0.8214, 0.957], ["O", 0.6473, 0.7988, 0.4609], ["Al", 0.6445, 0.2143, 0.8518], ["Pr", 0.9249, 0.6804, 0.9493], ["O", 0.7729, 0.2113, 0.4388], ["O", 0.8988, 0.5492, 0.3171], ["O", 0.1884, 0.2141, 0.5266], ["O", 0.6973, 0.0692, 0.8696], ["Al", 0.274, 0.1768, 0.407], ["O", 0.2673, 0.0252, 0.3845], ["Al", 0.9267, 0.2271, 0.4448], ["Al", 0.9111, 0.4716, 0.1903], ["Pr", 0.8986, 0.7191, 0.6485], ["Al", 0.0634, 0.9403, 0.76], ["O", 0.2636, 0.2728, 0.2963], ["O", 0.3044, 0.6547, 0.7946], ["O", 0.5308, 0.2124, 0.7435], ["O", 0.0202, 0.6356, 0.4922], ["Al", 0.5428, 0.4116, 0.2722], ["O", 0.4206, 0.1526, 0.471], ["O", 0.0997, 0.728, 0.263], ["Pr", 0.2597, 0.8683, 0.2461], ["Pr", 0.8856, 0.9991, 0.9637], ["O", 0.2134, 0.792, 0.4546]]}, "run_times": ["r²SCAN and HSE06 on the channel's crystal in our DFT code (4 atoms): 11 s on 16 vCPUs (Intel Xeon).", "melt, quench and vibrations of the glass with PET-MAD, 6 runs (100 atoms): 1,958 to 5,308 s each on 4 vCPUs (AMD EPYC).", "r²SCAN relaxation of the glass in our DFT code, 6 runs (100 atoms): 185 to 759 s each on 16 vCPUs (AMD EPYC, Intel Xeon).", "levels of the glass in our DFT code, once with HSE06 and twice with dielectric-dependent PBE0, 6 runs (100 atoms): 222 to 476 s each on 16 vCPUs (AMD EPYC, Intel Xeon).", "melt and quench of the insulator on the channel with PET-MAD, 10 runs (282 atoms): 1,151 to 1,733 s each on 16 vCPUs (AMD EPYC).", "r²SCAN relaxation of the stack in our DFT code, 10 runs (372 atoms): 466 to 1,408 s each on 16 vCPUs (AMD EPYC, Intel Xeon)."]}